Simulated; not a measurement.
{"formula": "PdCu5Au6", "space_group": "Cmmm", "property": "orbital make-up of the electronic states", "method": {"name": "r²SCAN, with Löwdin's projections of the states", "program": "our DFT code", "known_error": "In our tests on 61 crystals, our DFT code and VASP agreed within 0.05 eV on a centre and 1 point on a share nine times in ten, but another choice of orbitals often changes a share by 10 to 60% of itself, and typically moves a centre by 0.1 eV, or by 0.3 for an early metal's d and 0.7 for a metal's p."}, "notes": ["Our DFT code projects the states on free atoms' orbitals, made orthogonal by Löwdin's method, and our own script averages over energy, so counts and shares are approximate.", "A shell's centre is the mean energy of the middle 80% of its filled states, over all its element's atoms, and its marks are the means around their 10% and 90% points. Its count includes its share of the bonds, so a formally empty shell has one too.", "Energies are from the Fermi level, and states are counted down to −12 eV. A shell may have gaps between its marks, so its centre is a mean and needn't be a level. Weight in a distant band can pull a mark far out, and the centre too.", "Densities of states are of both spins, and are converged to about 5%, except beside narrow peaks and in dips. Those at the Fermi level are averaged over about 0.1 eV, so beside a steep edge they take in its tail.", "These states are calculated without spin–orbit coupling, which would split Au 5d."], "caution": "Some of these results are doubtful; see the notes after them.", "structure": {"cell": {"a": 4.023, "b": 12.057, "c": 7.341}, "sites": [["Pd", "2a", 0, 0, 0], ["Cu", "2d", 0, 0, 0.5], ["Cu", "4i", 0, 0.3353, 0], ["Cu", "4j", 0, 0.3321, 0.5], ["Au", "4l", 0, 0.5, 0.2633], ["Au", "8n", 0, 0.1689, 0.2534]], "relaxed_in": "r²SCAN", "starting_structure": "a calculated one from the Alexandria database"}, "values": {"filled_shells": {"Pd 4d": {"electrons_per_atom": 9.5, "centre_eV": -2.51, "lower_mark_eV": -5.4, "upper_mark_eV": -1.2}, "Cu 3d": {"electrons_per_atom": 9.8, "centre_eV": -2.45, "lower_mark_eV": -4.3, "upper_mark_eV": -1.6}, "Au 5d": {"electrons_per_atom": 9.7, "centre_eV": -4.75, "lower_mark_eV": -6.4, "upper_mark_eV": -2.2}}, "states_at_the_fermi_level_per_eV_per_atom": 0.29, "mean_states_per_eV_per_atom_in_ranges_from_the_fermi_level": {"−1.5 to 0 eV": 0.55, "−0.3 to 0 eV": 0.27, "0 to 0.3 eV": 0.28, "0 to 1.5 eV": 0.27}, "shares_at_the_fermi_level_percent": {"Au 5d": 16, "Cu 3d": 14, "Pd 4d": 8, "the rest": 61}, "states_at_the_fermi_level_per_eV_per_atom_of_its_element": {"Pd 4d": 0.28, "Cu 3d": 0.1, "Au 5d": 0.095}}, "ground_state": {"method": "r²SCAN", "program": "our DFT code", "energy_above_hull_meV_per_atom": 8, "magnetic_order": "none"}, "notes_on_the_results": {"notes": ["Within 1.5 eV of the Fermi level the density of states, per eV and atom and averaged over about 0.1 eV, is highest (1.87) at the lower end of that range. Within 1.5 eV of the Fermi level it is lowest (0.26) at +0.95 eV.", "The rest of the states lies in shells that aren't named, such as most elements' outer s, or in no orbital, as between the atoms. At the Fermi level it is so large that the named shells are a poor description. Most metals' empty p shells aren't projected on, so their neighbours' counts and shares take in part of that weight."]}, "run_times": {"this_property": ["Our DFT code, r²SCAN single point with density of states (12 atoms, 405 k-points, 2,601-point k-mesh for the density of states): 65 s on 16 vCPUs (Intel Xeon)."]}}